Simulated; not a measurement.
{"formula": "NaNi2CoF8", "space_group": "Cmmm", "property": "band gap", "method": {"name": "HSE06, without phonons or spin–orbit coupling", "program": "dft", "known_error": "In our tests on 44 magnetic insulators of 3d metals, HSE06 missed the measured gap, mostly an edge of absorption, by 0.7 eV on average, and was usually too wide."}, "notes": ["Whether the gap is direct is judged in the zone of the magnetic cell, which is twice as large as the crystal's primitive cell and folds its bands.", "Excitations within a partly filled d shell can absorb light far below this gap.", "The remaining notes are on the crystal's structure and ground state.", "r²SCAN+U can choose the wrong magnetic order, or give one to a crystal that really has none."], "structure": {"cell": {"a": 6.668, "b": 6.731, "c": 6.22}, "sites": [["Na", "2a", 0, 0, 0], ["Ni", "4l", 0, 0.5, 0.2501], ["Co", "2d", 0, 0, 0.5], ["F", "4i", 0, 0.3181, 0], ["F", "4j", 0, 0.2972, 0.5], ["F", "8o", 0.2012, 0, 0.285]], "relaxed_in": "r²SCAN+U (U = 2.4 eV on Ni and 2.3 eV on Co)", "starting_structure": "a calculated one from the Alexandria database"}, "values": {"band_gap_eV": 2.67, "gap_type": "indirect, but nearly direct", "least_direct_gap_eV": 2.68, "sizes_of_the_largest_moments_within_atomic_spheres_μB": {"Co": 3.2, "Ni": 1.74}}, "ground_state": {"method": "r²SCAN+U", "program": "dft", "energy_above_hull_meV_per_atom": 33, "band_gap_eV": 1.54, "magnetic_order": "antiferromagnetic"}, "run_times": {"this_property": ["HSE06 single point with band energies (24 atoms, 30 k-points, bands at 4 k-points, spin-polarised): 59 s on 16 vCPUs (Intel Xeon)."]}}